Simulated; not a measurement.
{"formula": "SrCa2SnS4", "space_group": "P2/m", "property": "spin–orbit splittings at the band edges", "method": {"name": "r²SCAN with spin–orbit coupling", "program": "dft", "known_error": "In our tests on 11 semiconductors with no atom heavier than tellurium, r²SCAN's split-off energies were typically 5% under the measured ones (in Carrier and Wei, arXiv:cond-mat/0403409), while its gaps are usually too narrow, and its spin splittings have had only one test against measurement (Sakano et al., arXiv:1205.3005)."}, "notes": ["The bands, and so the gap, were made self-consistent with spin–orbit coupling, with no atom moved.", "The crystal has an inversion, which with time reversal keeps every level twofold, so no band's spins are split.", "Coordinates of k are in the reciprocal axes of the conventional cell.", "The remaining notes are on the crystal's structure and ground state.", "The gap in r²SCAN+rVV10 is typically 20 to 30% too narrow, by our tests."], "values": {"r²SCAN_gap_without_the_coupling_eV": 2.07, "r²SCAN_gap_with_the_coupling_eV": 2.07, "valence_top_at": "zone-boundary point k = (0, 0, 0.5)", "conduction_bottom_at": "Γ", "valence_spin_splitting_meV": 0, "valence_spin_splitting_coefficient_α_eV_Å": 0, "conduction_spin_splitting_meV": 0, "conduction_spin_splitting_coefficient_α_eV_Å": 0}, "structure": {"cell": {"a": 7.083, "b": 4.096, "c": 7.151, "beta": 109.34}, "sites": [["Sr", "1a", 0, 0, 0], ["Ca", "1f", 0, 0.5, 0.5], ["Ca", "1g", 0.5, 0, 0.5], ["Sn", "1e", 0.5, 0.5, 0], ["S", "2m", 0.2481, 0, 0.7381], ["S", "2n", 0.2561, 0.5, 0.2628]], "relaxed_in": "r²SCAN+rVV10", "starting_structure": "a calculated one from the Alexandria database"}, "ground_state": {"method": "r²SCAN+rVV10", "program": "dft", "energy_above_hull_meV_per_atom": 55, "magnetic_order": "none"}, "notes_on_the_results": {"notes": ["Without the coupling, neither edge is a threefold level that lies clear of the other bands, so no split-off energy is given."]}, "run_times": {"this_property": ["r²SCAN single point, 2 runs (8 atoms): 9 s (54 k-points) and 15 s (224 k-points) on 4 vCPUs (AMD EPYC).", "r²SCAN single point with band energies, 2 runs (8 atoms, 54 k-points): 20 s (bands at 53 k-points) and 27 s (bands at 114 k-points) on 4 vCPUs (AMD EPYC).", "r²SCAN+SOC single point with band energies (8 atoms, 54 k-points, with a search for the band edges over many further k-points): 12 s on 16 vCPUs (AMD EPYC).", "Together these used 7.9 vCPU-minutes."]}}